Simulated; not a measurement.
{"formula": "HfPt", "space_group": "Cmcm", "property": "relaxed structure and ground state", "method": {"name": "r²SCAN", "program": "dft", "spin_orbit_shift_from": {"band gap": "r²SCAN+SOC", "formation energy": "r²SCAN+SOC"}, "in_general": "The crystal is relaxed with density functional theory in a plane-wave PAW code, using r²SCAN, a meta-GGA functional, with spin. DFT starts from a learned potential's guess (PET-MAD or PET-OMat) where that lies near the starting structure, and from the starting structure too where the guess goes far. A few collinear magnetic orders are tried wherever a moment survives, and the relaxation keeps the starting symmetry unless such an order lowers it. All this is at 0 K, for perfectly ordered crystals, without zero-point energy, spin–orbit coupling, a Hubbard U or long-range dispersion forces.", "caveats": ["In tests, the formation energies of hafnium's oxides and nitrides differed by up to 0.07 eV per atom between programs that used the same functional."]}, "structure": {"cell": {"a": 3.381, "b": 10.321, "c": 4.277}, "sites": [["Hf", "4c", 0, 0.1421, 0.25], ["Pt", "4c", 0, 0.4074, 0.25]], "relaxed_in": "r²SCAN", "starting_structure": "a calculated one from the Materials Project", "before_relaxation": {"space_group": "Cmcm", "cell": {"a": 3.37, "b": 10.32, "c": 4.263}, "sites": [["Hf", "4c", 0, 0.1423, 0.25], ["Pt", "4c", 0, 0.4069, 0.25]]}}, "values": {"volume_Å3_per_atom": 18.66, "density_g_per_cm3": 16.63, "formation_energy_eV_per_atom": -1.221, "cohesive_energy_eV_per_atom": 7.24, "band_gap_eV": 0.0, "formation_energy_with_spin_orbit_eV_per_atom": -1.218, "band_gap_with_spin_orbit_eV": 0.0, "magnetic_order": "none"}, "notes_on_the_results": {"notes": ["Relaxed HfPt: space group Cmcm, 4 atoms in the primitive cell, 18.66 Å³ per atom, 16.63 g/cm³", "Neighbours: Hf has 7 Pt (1 at 2.74, 4 at 2.77 and 2 at 2.95 Å) and 6 Hf (2 at 3.38 and 4 at 3.52 Å). Pt has 7 Hf (1 at 2.74, 4 at 2.77 and 2 at 2.95 Å) and 2 Pt at 2.87 Å.", "Formation energy: −1.221 eV per atom, from hcp Hf (space group P6_3/mmc) and fcc Pt (space group Fm-3m).", "Cohesive energy: 7.24 eV per atom, from free atoms. The elements' own are Hf 6.36, Pt 5.68. The calculated values leave out spin–orbit coupling, which lowers the cohesive energy of this crystal by 0.44 eV per atom, to 6.80. That estimate combines the change in its formation energy with those in the elements' own cohesive energies.", "Magnetism: no moments. No lower state came from starting with parallel spins.", "Band gap (r²SCAN): none, so it is a metal. The density of states at the Fermi level, averaged over about 0.1 eV, is 0.40 per eV per atom.", "In r²SCAN it is a metal with spin–orbit coupling and without it. The coupling raises the density of states at the Fermi level by 0.01 per eV per atom, to 0.41.", "In r²SCAN the coupling raises the formation energy by 0.003 eV per atom, to −1.218."]}, "run_times": {"this_calculation": ["r²SCAN single point, 4 runs (4 atoms): from 9 s (144 k-points, spin-polarised) to 17 s (432 k-points, spin-polarised, light settings) on 4 vCPUs (Intel Xeon), summing to 46 s.", "r²SCAN relaxation (4 atoms, 540 k-points, 5 steps): 4 s on one H100 GPU.", "r²SCAN relaxation (4 atoms, 3,000 k-points, 5 steps): 12 s on 16 vCPUs (AMD EPYC).", "r²SCAN single point with band energies (4 atoms, 576 k-points, bands at 490 k-points): 18 s on 4 vCPUs (AMD EPYC 9R45).", "r²SCAN single point with density of states (4 atoms, 1,944 k-points): 16 s on 4 vCPUs (AMD EPYC 9R45).", "r²SCAN+SOC single point with density of states (4 atoms, 1,944 k-points): 3 s on one H100 GPU.", "Together these used 8.5 vCPU-minutes and 7 s of an H100."]}}